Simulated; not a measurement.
{"formula": "TlTiV4S8", "space_group": "C2/m", "property": "relaxed structure and formation energy", "method": {"name": "r²SCAN", "program": "our DFT code", "known_error": "On magnetic metals in our tests, it missed measured formation enthalpies by 0.08 eV per atom and volumes by 2% on average. Its competing phases and elements may have used any of our builds. Put on one zero, their energies agreed within 0.13 meV per atom in nine of ten, but about one magnetic run in fifty ended in another state."}, "notes": ["A learned potential took the relaxation's first steps, and DFT finished it. No distortion of lower symmetry was looked for, except any that an order of spins or orbitals brings, so the crystal may be unstable against one.", "The values with spin–orbit coupling rest on a further run, with no atom moved and the spins started along c. All the others leave it out. In our tests on six compounds, our DFT code and VASP differed by 0.01 eV per atom on average in the coupling's effect on the formation energy.", "The hull is built from a list of measured and predicted phases of these elements, in the same method. Most of those were relaxed by a learned potential and then loosely by DFT, which in a few left the potential's cell as it was.", "In our tests the cohesive energies of 22 transition metals missed by 0.4 eV per atom on average, and a compound carries its elements' errors in proportion.", "Without spin–orbit coupling, which lowers free atoms of Tl, Pb, Bi and Po, the cohesive energy is too high.", "A label such as V1 counts that element's sites, in the structure's order.", "Our list of phases has no other structure of this formula, so none was compared.", "The relaxed crystal is itself among the listed phases, one from the Materials Project.", "r²SCAN can give a metal moments that are too large, or that the real one lacks, and can choose the wrong order."], "caution": "Some of these results are doubtful; see the notes after them.", "values": {"formation_energy_eV_per_atom": -1.248, "energy_above_hull_meV_per_atom": 7, "cohesive_energy_eV_per_atom": 4.75, "band_gap_eV": 0.0, "states_at_fermi_level_per_eV_per_atom": 0.09, "unenhanced_sommerfeld_coefficient_mJ_per_K2_per_mol_of_atoms": 0.22, "density_g_per_cm3": 4.56, "volume_Å3_per_atom": 18.55, "magnetic_order": "antiferromagnetic", "kind_of_order_is_decided_in_this_method": true, "net_moment_μB_per_formula_unit": 0.0, "formation_energy_with_spin_orbit_eV_per_atom": -1.236, "band_gap_with_spin_orbit_eV": 0.0, "states_at_fermi_level_with_spin_orbit_per_eV_per_atom": 0.09, "dimensions_of_bonding": 3, "is_polar": false, "nearest_neighbours_Å": {"V–S": 2.28, "Ti–S": 2.43, "Tl–S": 3.31}, "neighbours": {"Tl": "10 S (4 at 3.31, 4 at 3.43 and 2 at 3.46 Å) and 2 Tl at 3.51 Å", "Ti": "6 S (2 at 2.43 and 4 at 2.44 Å) [TiS₆ octahedron]", "V1": "6 S (3 at 2.38, 1 at 2.49 and 2 at 2.55 Å) and 1 V at 3.06 Å [VS₆ octahedron, angles 84 to 95°]", "V2": "6 S at 2.28 to 2.57 Å and 3 V (1 at 3.06 and 2 at 3.10 Å) [VS₆ octahedron, uneven bonds, angles 83 to 97°]", "S1": "2 V at 2.38 and 2.57 Å, 2 Ti at 2.44 Å and 1 Tl at 3.46 Å", "S2": "5 V (1 at 2.49, 2 at 2.51 and 2 at 2.55 Å)", "S3": "3 V (1 at 2.28 and 2 at 2.40 Å) and 2 Tl at 3.43 Å", "S4": "2 V at 2.38 Å, 1 Ti at 2.43 Å and 2 Tl at 3.31 Å"}, "shortest_distances_of_other_pairs_Å": {"Ti–V": 3.32, "Ti–Ti": 3.51}, "lowest_mixture_of_other_formulas": [{"formula": "V3S4", "space_group": "C2/m", "share_of_atoms": 0.625, "formation_energy_eV_per_atom": -1.304, "structure_is_from": "the Materials Project"}, {"formula": "TlTi4S8", "space_group": "R-3m", "share_of_atoms": 0.232, "formation_energy_eV_per_atom": -1.444, "structure_is_from": "Alexandria"}, {"formula": "Tl3VS4", "space_group": "I-43m", "share_of_atoms": 0.143, "formation_energy_eV_per_atom": -0.739, "structure_is_from": "the Materials Project"}], "energy_above_that_mixture_meV_per_atom": 7}, "structure": {"cell": {"a": 17.846, "b": 3.511, "c": 8.566, "beta": 104.56}, "sites": [["Tl", "2a", 0, 0, 0], ["Ti", "2d", 0, 0.5, 0.5], ["V", "4i", 0.1558, 0, 0.4827], ["V", "4i", 0.2135, 0, 0.8508], ["S", "4i", 0.0755, 0, 0.6659], ["S", "4i", 0.2605, 0, 0.3379], ["S", "4i", 0.3364, 0, 1.0128], ["S", "4i", 0.4132, 0, 0.6782]], "relaxed_in": "r²SCAN", "before_relaxation": {"source": "a calculated one from the Alexandria database", "space_group": "C2/m", "cell": {"a": 17.871, "b": 3.29, "c": 8.527, "beta": 104.46}, "sites": [["Tl", "2a", 0, 0, 0], ["Ti", "2d", 0, 0.5, 0.5], ["V", "4i", 0.1539, 0, 0.495], ["V", "4i", 0.2114, 0, 0.8592], ["S", "4i", 0.078, 0, 0.6788], ["S", "4i", 0.2579, 0, 0.3373], ["S", "4i", 0.3379, 0, 0.9994], ["S", "4i", 0.4125, 0, 0.6797]]}}, "notes_on_the_results": {"notes": ["The states at the Fermi level are averaged over about 0.1 eV. Its bands overlap so little that this average may be what gives it most of them, so they and the Sommerfeld coefficient are only rough.", "Through its 10 S, Tl shares faces with 2 Tl and 2 V, edges with 4 Ti and 2 V, and corners with 14 V. Through its 6 S, Ti shares edges with 4 Tl, 2 Ti and 4 V, and corners with 4 V. Through its 6 S, V1 shares a face with 1 V, edges with 1 Tl, 2 Ti and 4 V, and corners with 3 Tl and 4 V (V–S–V 127 to 134°). Through its 6 S, V2 shares faces with 1 Tl and 1 V, edges with 4 V, and corners with 4 Tl, 2 Ti and 4 V (V–S–V 127 to 134°).", "The formation energy is relative to hcp Tl, ω-Ti (lower in r²SCAN than its usual form), bcc V and orthorhombic S₈.", "Any gap is under 0.05 eV, as the valence and conduction bands touch or nearly do.", "With spin–orbit coupling it has no gap, as the valence and conduction bands overlap by at least 0.02 eV. Without it there is none, as they overlap by at least 0.02 eV. The two overlaps come from different k-points, so a change in them needn't all be the coupling's.", "Its bands, in r²SCAN, touch or overlap only slightly, and that functional can close a real gap."]}, "run_times": {"relaxation_and_ground_state": ["The learned potential PET-OMat, first guess at the structure, which DFT may not use (14 atoms): 8 s on 4 vCPUs (Intel Xeon).", "Our DFT code, r²SCAN single point (14 atoms, 60 k-points, spin-polarised): 26 s on 4 vCPUs (Intel Xeon).", "Our DFT code, r²SCAN single point, 41 runs (light settings): from 5 s (14 atoms, 192 k-points) to 3.1 min (28 atoms, 96 k-points, spin-polarised) on 16 vCPUs, summing to 23 min.", "Our DFT code, r²SCAN relaxation, 14 runs (spin-polarised): from 24 s (14 atoms, 192 k-points, 2 steps) to 3.4 min (28 atoms, 80 k-points, 7 steps) on 16 vCPUs, summing to 20 min.", "Our DFT code, r²SCAN single point with band energies, 3 runs (28 atoms, 180 k-points, spin-polarised): from 68 s (bands at 11 k-points) to 2.5 min (bands at 131 k-points) on 16 vCPUs (Intel Xeon), summing to 4.8 min.", "Our DFT code, r²SCAN single point with density of states (28 atoms, 54 k-points, 432-point k-mesh for the density of states, spin-polarised): 90 s on 16 vCPUs (Intel Xeon).", "Our DFT code, r²SCAN+SOC single point with density of states (28 atoms, 54 k-points, 432-point k-mesh for the density of states): 4.9 min on 16 vCPUs (Intel Xeon).", "Our DFT code, r²SCAN+SOC single point with band energies (28 atoms, 54 k-points, bands at 11 k-points): 2.1 min on 16 vCPUs (Intel Xeon).", "Together these used 15 vCPU-hours."]}}